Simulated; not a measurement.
{"formula": "RbBi2", "space_group": "Fd-3m", "property": "sound speeds, the Debye temperature, and rough estimates of the thermal conductivity", "method": {"name": "Christoffel's equation for sound, starting from the crystal as relaxed in r²SCAN+rVV10", "program": "dft", "run_in": "r²SCAN+rVV10", "by_quantity": ["Debye temperature, longitudinal speed of sound, transverse speed of sound: r²SCAN+rVV10, from the elastic constants"], "in_general": "The elastic constants, from strained cells in the ground state's own method, give the speeds and the Debye temperature. Cahill's model gives the conductivity of a glass, and Slack's formula a rough one for the crystal, with no scattering calculated and the anharmonicity guessed from Poisson's ratio. In our test on 51 measured crystals, with r²SCAN's elastic constants, Slack's was typically off by a factor of 2.6, either way. The ground state's own program gives the stresses. Our own scripts fit the elastic constants to them, and apply the published formulas."}, "values": {"longitudinal_sound_speed_of_a_polycrystal_in_km/s": 2.51, "shear_sound_speed_of_a_polycrystal_in_km/s": 1.19, "Debye_mean_of_the_sound_speeds_in_km/s": 1.34, "highest_sound_speed_in_any_direction_in_km/s": 2.53, "lowest_sound_speed_in_any_direction_in_km/s": 1.17, "acoustic_impedance_of_a_polycrystal_in_MRayl": 19.2, "Debye_temperature_from_the_elastic_constants_in_K": 120, "least_lattice_thermal_conductivity_at_300_K_by_Cahill's_model_in_W/(m_K)": 0.24, "lattice_thermal_conductivity_at_300_K_by_Slack's_formula_in_W/(m_K)": null}, "structure": {"origin_choice": 2, "cell": {"a": 9.554}, "sites": [["Rb", "8a", 0.125, 0.125, 0.125], ["Bi", "16d", 0.5, 0.5, 0.5]], "relaxed_in": "r²SCAN+rVV10", "starting_structure": "a calculated one from the Materials Project"}, "notes_on_the_results": {"notes": ["Sound, from the elastic constants by the DFT code's r²SCAN+rVV10: in a polycrystal 2.51 km/s lengthwise and 1.19 in shear, from a bulk modulus of 33.7 GPa, a shear modulus of 10.8 GPa and a density of 7.67 g/cm³. Its acoustic impedance is 19.2 MRayl.", "The three waves' speeds in km/s are 2.53, 1.17 and 1.17 along a. Over all directions they range from 1.17 to 2.53.", "Debye temperature: 120 K, from a mean speed of 1.34 km/s, which is over the single crystal's directions and weights the slowest waves most.", "Cahill's model gives 0.24 W/(m K) at 300 K for the conductivity that its lattice would have as a glass, which is roughly the least that it could have.", "In r²SCAN+rVV10 it is a metal, whose electrons carry and scatter heat, so Slack's estimate is left out."]}, "run_times": {"this_calculation": ["r²SCAN+rVV10 relaxation in a fixed cell for the elastic constants, 2 runs (6 atoms, 10×10×10 k-mesh, 3 steps): 34 to 44 s each on 16 vCPUs (AMD EPYC)."]}}